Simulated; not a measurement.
{"material": "amorphous Si₅₄Mg₄₀B₆ oxide", "nominal_atomic_percent": {"B": 2.33, "Mg": 15.56, "O": 61.09, "Si": 21.01}, "how_its_cells_were_made": "The learned potential PET-MAD-S 1.6 cooled 6 melts of about 99 atoms (starting temperature 4100 to 4500 K) at 110 to 120 K/ps, with its pressure corrected to DFT's, to 45% of their starting temperature, and then to 300 K in a few ps. VASP, in r²SCAN+rVV10 without spin, then relaxed each glass's atoms and volume at 0 K. Springs kept the hot anions from pairing. So fast a quench leaves more disorder than a real glass has, and the composition may really crystallise or unmix.", "cell": "Number 2 of 6. One cell's values scatter about the glass's.", "atoms_in_the_cell": {"B": 2, "Mg": 15, "O": 60, "Si": 21}, "structure": {"method": "A learned potential's quench, last relaxed in r²SCAN+rVV10 by our DFT code.", "cubic_cell_side_angstrom": 10.806, "positions_angstrom": {"B": [[0.74, 10.46, 4.03], [9.27, 8.9, 5.33]], "Mg": [[4.47, 8.51, 2.37], [6.56, 7.46, 4.51], [2.29, 2.54, 0.31], [1.68, 4.73, 6.16], [5.84, 4.37, 10.13], [1.23, 8.43, 0.9], [8.22, 1.4, 0.9], [5.33, 1.54, 10.45], [0.45, 0.02, 9.4], [4.52, 2.61, 5.56], [6.22, 10.45, 1.7], [0.7, 2.93, 8.38], [8.33, 8.48, 2.55], [6.88, 6.12, 1.68], [10.77, 2.28, 3.22]], "O": [[10.37, 8.89, 1.85], [4.15, 0.21, 9.39], [6.04, 4.0, 5.67], [10.21, 7.93, 5.69], [1.03, 9.14, 4.05], [4.76, 4.74, 7.86], [8.42, 9.02, 9.82], [3.85, 2.24, 7.6], [2.81, 3.63, 5.0], [6.62, 7.64, 8.08], [2.58, 10.61, 7.32], [10.77, 9.11, 8.65], [1.89, 8.14, 6.46], [1.94, 1.51, 9.19], [8.5, 2.94, 7.44], [9.46, 10.2, 5.8], [1.4, 6.57, 4.45], [0.58, 3.2, 10.41], [3.62, 9.54, 5.18], [6.91, 5.99, 10.15], [5.93, 4.36, 1.32], [6.95, 5.67, 3.71], [4.22, 8.63, 7.62], [10.18, 0.39, 0.32], [4.56, 9.56, 0.77], [4.42, 3.02, 3.13], [2.0, 9.87, 10.68], [6.46, 2.66, 9.23], [8.39, 10.54, 2.12], [2.2, 4.23, 7.98], [6.87, 0.13, 10.66], [5.46, 6.54, 5.91], [2.92, 5.19, 2.84], [9.68, 4.99, 0.25], [10.58, 7.41, 10.61], [9.06, 6.85, 8.63], [2.63, 7.72, 2.22], [8.73, 6.78, 1.75], [6.05, 9.17, 5.79], [3.54, 1.16, 0.79], [8.8, 2.75, 10.15], [8.65, 4.29, 5.15], [7.23, 5.28, 7.6], [3.93, 3.48, 10.0], [1.74, 2.88, 2.57], [5.18, 0.89, 5.55], [0.58, 6.18, 1.92], [0.14, 0.31, 2.95], [10.79, 3.99, 6.7], [9.81, 2.01, 5.25], [9.62, 2.74, 1.73], [0.95, 0.42, 5.14], [5.28, 10.1, 3.36], [6.22, 1.76, 1.46], [6.33, 7.9, 2.45], [8.37, 0.71, 8.69], [7.0, 3.06, 3.47], [6.39, 10.07, 8.22], [8.29, 8.53, 4.5], [10.78, 1.16, 7.56]], "Si": [[9.97, 3.42, 0.3], [3.47, 10.51, 0.1], [7.97, 2.28, 8.81], [5.86, 3.08, 2.3], [7.49, 6.45, 8.72], [2.92, 3.64, 3.36], [3.63, 3.71, 8.42], [5.09, 10.26, 4.93], [10.43, 0.68, 6.09], [5.82, 8.82, 7.39], [3.07, 9.22, 6.66], [9.75, 8.15, 9.34], [0.92, 7.98, 5.18], [3.15, 0.91, 8.32], [1.9, 6.43, 2.84], [7.52, 10.29, 9.35], [9.43, 3.35, 6.19], [5.84, 5.27, 6.75], [9.99, 10.41, 1.7], [10.04, 6.36, 0.98], [7.18, 4.31, 4.47]]}}, "density": {"method": "The volume that VASP's r²SCAN+rVV10 gave after the learned potential's quench.", "known_error": "It was 4% from the measured density (root mean square) in 45 oxide glasses and dense films.", "g_per_cm3": 2.55}, "thermal_conductivity": {"method": "Calculated by the harmonic theory of Allen and Feldman, in r²SCAN+rVV10 without spin, by our plane-wave PAW DFT code. That relaxed the cell's atoms again at its volume, to 0.003 eV/Å, and found its force constants by perturbation theory, at 500 eV and Γ. They were interpolated to 4×4×4 wavevectors, with the long-ranged forces of the Born charges. A mode's diffusivity sums its couplings to the others by the heat flux, and we gave that sum's delta function a Gaussian's standard deviation of 1.4 meV, which is four spacings of the lower half of the modes. The modes have Bose–Einstein statistics, and the structure is frozen at every temperature. Anharmonicity, the long free paths of sound waves, any electrons' heat and a film's interfaces are left out.", "known_error": "It usually reads low, and it failed its check on films. For about 55 bulk oxide glasses at room temperature, it gave a median 0.8 of the measured value, and 0.65 to 1.1 for eight in ten. About a quarter of those were measured as diffusivities, which we multiplied by our own heat capacities. For 19 oxide and nitride films the median was 0.8 too, but that range was 0.5 to 1.6, and it predicted the changes between one laboratory's films no better than assuming none. In–Zn and In–Ga–Zn oxides read 0.45 to 0.75, and no oxide of Hf or Zr could be checked. Other temperatures are nearly unchecked, and the cold values can be much lower still, as Si₃N₄'s was at 100 K.", "at_300_k_w_per_m_k": 0.953, "along_x_y_and_z_at_300_k_w_per_m_k": [0.98, 0.968, 0.911], "by_temperature_w_per_m_k": {"100 K": 0.455, "150 K": 0.654, "200 K": 0.79, "250 K": 0.885, "300 K": 0.953, "400 K": 1.04, "500 K": 1.1, "600 K": 1.13}}, "dielectric_response": {"method": "Perturbation theory in r²SCAN+rVV10 by our DFT code, on a shifted 2×2×2 mesh, with the ions' part from the harmonic modes at Γ. One soft mode can dominate that part in a cell.", "known_error": "These weren't themselves checked against measurements. In 356 oxide cells both constants were a median 2% above those of a method in VASP, whose static constant erred by about 25% against measured oxides. That one was 1.6 to 1.8 times too high for five of nine films with much La or Zr, and only 0.4 to 0.6 of the four highest measured constants, those of Nb₂O₅, SrTa₂O₆, LaLuO₃ and a bismuth borate.", "electronic_dielectric_constant": 2.41, "static_dielectric_constant": 6.16, "mean_born_charges_e": {"B": 2.14, "Mg": 2.01, "O": -1.66, "Si": 3.09}}, "run_times": ["r²SCAN+rVV10 relaxation, perturbation theory with a field and Allen–Feldman sums in our DFT code (98 atoms): 453 s on 16 vCPUs (AMD EPYC)."]}